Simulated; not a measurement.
{"formula": "Na2PdP", "space_group": "Cmcm", "property": "Bader charges", "method": {"name": "r²SCAN, with Bader's analysis of the density", "program": "our DFT code", "known_error": "In our tests on over 100 crystals, our DFT code's and VASP's mean charges of an element differed by 0.01 e in the median, and by about 0.3 e at most, in perchlorates, where our DFT code's match a calculation with all the electrons."}, "notes": ["A Bader charge is not an oxidation state: in a salt it's usually smaller, and in an alloy it also counts how the atoms share the space.", "Our own script averages the atoms' charges, and gives any maximum of the density on a bond between two like atoms of a non-metal or metalloid to those atoms.", "Electrons between the atoms, as in an electride, count as an atom's unless the density has a maximum there."], "caution": "The crystal's structure or ground state is in some doubt; see the notes after the results.", "structure": {"cell": {"a": 8.623, "b": 6.854, "c": 5.48}, "sites": [["Na", "8g", 0.1759, 0.3521, 0.25], ["Pd", "4a", 0, 0, 0], ["P", "4c", 0, 0.727, 0.25]], "relaxed_in": "r²SCAN", "starting_structure": "a calculated one from the Open Quantum Materials Database"}, "values": {"mean_charges_e": {"Na": 0.81, "Pd": -0.53, "P": -1.09}, "mean_basin_volumes_Å3": {"Na": 9.9, "Pd": 27.7, "P": 33.6}}, "ground_state": {"method": "r²SCAN", "program": "our DFT code", "energy_above_hull_meV_per_atom": 31, "magnetic_order": "ferromagnetic", "kind_of_order_is_decided_in_this_method": false}, "notes_on_the_results": {"notes": ["The remaining notes are on the crystal's structure and ground state.", "The magnetic order is undecided, since the lowest states are too close to rank with confidence. DFT often gives a metal weak moments that the real one lacks, so this one's may not be real."]}, "run_times": {"this_property": ["Our DFT code, r²SCAN single point with Bader charges (8 atoms, 576 k-points, spin-polarised): 30 s on 16 vCPUs (Intel Xeon)."]}}